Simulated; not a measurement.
{"formula": "C13H13O5PW", "space_group": "P-1", "property": "effective masses", "method": {"name": "r²SCAN+rVV10 without spin–orbit coupling or phonons, as the bare bands' conductivity masses, averaged over each edge's carriers at 300 K", "program": "The DFT code and BoltzTraP2 26.3.1"}, "notes": ["A carrier's mass is the harmonic mean over directions.", "The distance to the next band is the least at one k-point, among the states within 0.1 eV of the edge.", "Spin–orbit coupling on its heavy atoms can change the masses markedly.", "Coordinates of k are in the reciprocal axes of the conventional cell.", "The remaining notes are on the crystal's structure and ground state.", "In a crystal of molecules, the gap in r²SCAN+rVV10 was typically 35 to 45% narrower than by G₀W₀ in our tests."], "structure": {"cell": {"a": 6.489, "b": 8.662, "c": 13.147, "alpha": 71.82, "beta": 85.48, "gamma": 79.98}, "sites": [["W", "2i", 0.1973, 0.4833, 0.3149], ["H", "2i", 0.0039, 0.8583, 0.9349], ["H", "2i", 0.0757, 0.0324, 0.8355], ["H", "2i", 0.1031, 0.0435, 0.4023], ["H", "2i", 0.123, 0.7487, 0.7833], ["H", "2i", 0.2796, 0.8556, 0.042], ["H", "2i", 0.3072, 0.0487, 0.482], ["H", "2i", 0.2975, 0.6012, 0.9718], ["H", "2i", 0.32, 1.0068, 0.6827], ["H", "2i", 0.3553, 0.0291, 0.9438], ["H", "2i", 0.348, 0.9169, 0.3997], ["H", "2i", 0.3725, 0.259, 0.0209], ["H", "2i", 0.3722, -0.0023, 0.1986], ["H", "2i", 0.4816, 0.5763, 0.8692], ["C", "2i", 0.06, 0.6217, 0.6233], ["C", "2i", 0.0617, 0.6865, 0.3475], ["C", "2i", 0.0614, 0.5542, 0.1692], ["C", "2i", 0.1348, 0.9086, 0.8861], ["C", "2i", 0.2355, 0.7951, 0.8191], ["C", "2i", 0.272, 0.0365, 0.4052], ["C", "2i", 0.3176, 0.9064, 0.9567], ["C", "2i", 0.3276, 0.395, 0.4618], ["C", "2i", 0.3857, 0.8919, 0.7399], ["C", "2i", 0.3823, 0.6663, 0.9011], ["C", "2i", 0.4326, 0.1107, 0.1899], ["C", "2i", 0.449, 0.5985, 0.2527], ["C", "2i", 0.4987, 0.2088, 0.0777], ["P", "2i", 0.3587, 0.2045, 0.2972], ["O", "2i", 0.0161, 0.197, 0.6305], ["O", "2i", 0.0222, 0.4097, 0.9106], ["O", "2i", 0.2073, 0.6792, 0.5894], ["O", "2i", 0.3983, 0.3417, 0.5453], ["O", "2i", 0.4152, 0.3297, 0.7815]], "relaxed_in": "r²SCAN+rVV10", "starting_structure": "a measured one from the Crystallography Open Database"}, "values": {"electron_mass_mₑ": 5.4, "electron_masses_by_direction_mₑ": {"along a": 2.0, "at 24° from [011]": 26, "at 3° from [01−1]": 44}, "electron_density_of_states_mass_mₑ": 9.8, "effective_density_of_conduction_states_at_300_K_per_cm3": 7.7e+20, "conduction_bottom_at": "near k = (−0.01, 0.31, 0.03)", "distance_to_the_next_conduction_band_eV": 0.0, "hole_mass_mₑ": 6.3, "hole_masses_by_direction_mₑ": {"at 4° from [1−10]": 2.8, "at 16° from [110]": 11, "at 6° from the normal to the ab plane": 27}, "hole_density_of_states_mass_mₑ": 6.2, "effective_density_of_valence_states_at_300_K_per_cm3": 3.9e+20, "valence_top_at": "Γ", "distance_to_the_next_valence_band_eV": 0.0}, "ground_state": {"method": "r²SCAN+rVV10", "program": "dft", "energy_above_hull_meV_per_atom": 324, "magnetic_order": "none"}, "notes_on_the_results": {"notes": ["The conduction band comes within 0.02 eV of its bottom at Γ too."], "on_the_method": {"known_error": "We have no test on crystals of molecules or on bands as narrow as its electrons' and holes', whose masses depend strongly on the functional, and whose real carriers often hop as small polarons."}}, "run_times": {"this_property": ["r²SCAN+rVV10 single point with band energies, 6 runs (66 atoms, 18 k-points): from 8 s (bands at 1 k-point) to 66 s (bands at 320 k-points) on 16 vCPUs, summing to 3.9 min.", "BoltzTraP2, band interpolation and Boltzmann transport (66 atoms, 12 bands, 578 irreducible k-points): 6 s on 4 vCPUs (Intel Xeon).", "Together these used 63 vCPU-minutes."]}}